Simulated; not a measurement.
{"formula": "LiNiF4", "space_group": "C2/m", "property": "altermagnetism and spin splitting", "method": {"name": "r²SCAN+U (U = 2.4 eV on Ni)", "program": "dft", "known_error": "Its classing of a given order agreed with a second analysis for all 137 antiferromagnets in our tests, so it is as sure as the calculated order and structure."}, "notes": ["The remaining notes are on the crystal's structure and ground state.", "In our tests on five chlorides and bromides, the gap in r²SCAN with a U was up to 1.5 eV too narrow. We have tested no fluoride, whose gap may be several eV too narrow.", "r²SCAN+U can choose the wrong magnetic order, or give one to a crystal that really has none."], "structure": {"cell": {"a": 6.612, "b": 6.144, "c": 2.981, "beta": 92.84}, "sites": [["Li", "2a", 0, 0, 0], ["Ni", "2d", 0, 0.5, 0.5], ["F", "4h", 0, 0.2098, 0.5], ["F", "4i", 0.3124, 0, 0.0219]], "relaxed_in": "r²SCAN+U (U = 2.4 eV on Ni)", "starting_structure": "a calculated one, made by putting other elements into a structure from the Materials Project or the Crystallography Open Database and relaxing it with the learned potential PET-OMat"}, "values": {"is_altermagnet": false, "largest_spin_moment_within_a_sphere_μB": 0.94}, "ground_state": {"method": "r²SCAN+U", "program": "dft", "energy_above_hull_meV_per_atom": 8, "magnetic_order": "antiferromagnetic"}, "notes_on_the_results": {"notes": ["In the calculated order, spins are opposed in all of the Ni–Ni pairs at 2.98 Å. The real crystal's pattern can be another.", "It isn't an altermagnet, since a translation takes one spin's atoms to the other's, which makes the two spins' bands the same at every k-point. None of the orders that were searched is one."]}}